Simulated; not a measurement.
{"formula": "CdZn2Te3", "space_group": "Cc", "property": "point defect", "of": {"defect": "Te vacancy", "site": ["Te", "4a", 0.133, 0.2598, 0.8716]}, "method": {"name": "DD-RSH-CAM supercell at one k-point, with the atoms held where r²SCAN+rVV10 left them after a search in PBEsol, and corrected for its size", "program": "VASP 6.6.1, with our DFT code for the band gap and the permittivities, and pydefect 0.10.1 for the correction", "known_error": "Seven anion vacancies' levels were 0.2 eV from measured ones on average."}, "notes": ["Charges from +2 to −4 were calculated, in a supercell of 48 atoms whose images lie 11.6 Å apart. There, at one mean-value k-point, away from Γ, VASP relaxed 25 defect structures with PBEsol, and then, with r²SCAN+rVV10, the best at each charge that the defect held. A relaxation stops, often at its first step in the second functional, once it is predicted to gain under 4 meV more in the first or 8 meV in the second, and that gain is counted. One that runs out of steps may have up to 50 meV left. The size correction (after Kumagai and Oba) uses a static permittivity of 10.4 to 10.5 by axis. Of three sites it is on the one that is lowest at a charge of +2, by 0.01 and 0.05 eV in PBEsol. Its other charges were started only there, and on another site its levels may differ.", "VASP then ran DD-RSH-CAM on seven of the defect's structures and on the perfect cell, with the atoms held. Those are the states that were stable in r²SCAN or might become so, and the hybrid hasn't tested any other charge. The valence-band top is the perfect cell's highest level, moved by r²SCAN's step from its k-point to the true top, and the gap of 2.5 eV is DD-RSH-CAM's by our DFT code. These values leave out spin–orbit coupling, which narrows the ground state's gap by 0.27 eV. DD-RSH-CAM's share of exact exchange falls from 100% at short range to 13% at long range, which is the inverse of the crystal's electronic permittivity, and is half way between at 0.4 Å.", "Only the nearest neighbours are listed, so longer bonds may be left out.", "The remaining notes are on the crystal's structure and ground state.", "The gap in r²SCAN+rVV10 is typically 20 to 30% too narrow, by our tests.", "With spin–orbit coupling a gap in r²SCAN+rVV10 is usually too narrow, so it needn't be nearer the real one than the gap without."], "caution": "Some of these results are doubtful; see the notes after them.", "structure": {"cell": {"a": 7.614, "b": 13.23, "c": 7.596, "beta": 109.18}, "sites": [["Cd", "4a", 0, 0.086, 0], ["Zn", "4a", 0.0006, 0.4169, 0.0019], ["Zn", "4a", 0.0008, 0.2542, 0.5026], ["Te", "4a", 0.1092, 0.4183, 0.3699], ["Te", "4a", 0.133, 0.2598, 0.8716], ["Te", "4a", 0.1357, 0.0927, 0.3904]], "relaxed_in": "r²SCAN+rVV10", "starting_structure": "a calculated one from the Alexandria database"}, "values": {"host_band_gap_eV": 2.45, "stable_charges": [2, 0, -2], "further_charges_may_be_stable": true, "transition_levels": [{"charges": "+2/0", "above_valence_band_eV": 0.99, "below_conduction_band_eV": 1.46}, {"charges": "0/-2", "above_valence_band_eV": 1.79, "below_conduction_band_eV": 0.67}]}, "ground_state": {"method": "r²SCAN+rVV10", "program": "our DFT code", "energy_above_hull_meV_per_atom": 5, "magnetic_order": "none"}, "notes_on_the_results": {"notes": ["As the Fermi level rises through the gap, the defect's charge seems to go from +2 to 0, then −2. (+2/0) lies 0.99 eV above the valence-band top and 1.46 eV below the conduction-band bottom. It takes more than one electron at once (negative U), and there the charge +1 lies 0.42 eV higher. (0/−2) lies 1.79 eV above the valence-band top and 0.67 eV below the conduction-band bottom. It takes more than one electron at once (negative U), and there the charge −1 lies 0.31 eV higher.", "Counting from the valence-band top, the study from r²SCAN+rVV10's energies, in HSE06's gap of 2.0 eV, has (+2/0) at 0.76 eV; (0/−2) at 1.49 eV. That puts (+2/0) 1.25 eV and (0/−2) 0.52 eV below HSE06's conduction-band bottom.", "At a charge of +2, its 3 nearest Zn (at first 2.65 Å away) move about 0.65 Å outwards, and its nearest Cd (at first 2.81 Å away) moves about 0.65 Å outwards. At a charge of 0, one Cd atom nearby moves 1.2 Å towards the site, and then has 1 Zn at 2.67 Å and 3 Te at 3.04 to 3.21 Å. At a charge of −2, one Cd atom nearby moves 1.2 Å towards the site, and then has 1 Zn at 2.65 Å and 3 Te at 3.09 to 3.20 Å.", "The study in r²SCAN has these doubts, which the hybrid hasn't tested. A separate search, for the crystal's doping limits, found this defect lower, with a formation energy at the valence-band top of 4.82 eV at a charge of −2, though perhaps on another site. So a stable charge or a level may be missing or wrong here."]}, "run_times": {"this_property": ["Our DFT code, r²SCAN DFPT permittivity and Born charges with their ground state (12 atoms, 36 k-points, 135-point k-mesh for the density and further k-points of its own for the field's response): 4.3 min on 16 vCPUs (AMD EPYC).", "Our DFT code, RPA@r²SCAN dielectric matrix at one q-point with its ground state (12 atoms, 1 k-point, 1,507 empty bands, 150 eV screening cutoff): 30 s on 16 vCPUs (AMD EPYC).", "Our DFT code, DD-RSH-CAM single point (12 atoms, 3×3×3 k-mesh): 2.1 min on 16 vCPUs (AMD EPYC).", "Our DFT code, r²SCAN single point, 2 runs (12 atoms): 14 s (3×3×3 k-mesh) and 1.9 min (5×5×5 k-mesh) on 4 vCPUs.", "Our DFT code, r²SCAN single point with band energies (12 atoms, 3×3×3 k-mesh, bands at 72 k-points): 14 s on 16 vCPUs (AMD EPYC).", "Our DFT code, r²SCAN single point with band energies (12 atoms, 3×3×3 k-mesh, bands at 5 k-points): 17 s on 4 vCPUs (Intel Xeon Platinum 8488C).", "Our DFT code, HSE06 single point (12 atoms, 3×3×3 k-mesh): 80 s on 16 vCPUs (Intel Xeon).", "Our DFT code, r²SCAN single point with band energies (12 atoms, 4×4×4 k-mesh, bands at 4 k-points): 27 s on 4 vCPUs (Intel Xeon Platinum 8488C).", "Our DFT code, r²SCAN DFPT Γ-point phonons, permittivity and Born charges with their ground state (12 atoms, 36 k-points, 135-point k-mesh for the density and further k-points of its own for the field's response): 2.5 min on 16 vCPUs (AMD EPYC).", "pydefect, finite-size charge corrections, 34 runs: 2 to 3 s each on 4 vCPUs (AMD EPYC), summing to 74 s.", "Its runs, timed or not, include those on the perfect crystal, and the semilocal search for the defect's structures."]}}